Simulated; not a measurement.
{"series": "Scattering at the faces of Ir (fcc), with one adsorbed Ru in the cell", "what_changes": "the face", "about": "These values are gathered from the members' own records, and the series may have further members that aren't given here. A pair of members is compared in the methods that have both. The methods disagree on it if two put it in opposite orders, each by more than any stated margin, and it's otherwise too close to tell if one is within that margin. Signs are counted likewise. A percentage is null where the mean size is within the margin. Agreement between methods doesn't show that they're right.", "quantities": [{"quantity": "the defect's cross-section, in Å²", "methods_and_checks": ["Plane-wave PAW DFT in the DFT code gave the probabilities with which the face reflects each Bloch state at the Fermi level of a half-infinite crystal into each other one. Boltzmann's equation then gave what that costs a current along the face, with the crystal's own band velocities and one mean free path for all states. Nothing is fitted. Structures were relaxed in r²SCAN (with rVV10 under a sheet), in cells about 1 nm wide, but for steps and ordered layers. A learned potential first relaxed any defects and roughness, and annealed or melted any cover that was laid at random, which may have ordered. All methods share those structures. Faces and their endings were chosen by their geometry, and not by their energies. drift_lost is 0 for a face that keeps every electron's velocity along it, and 1 for a diffuse one, and it passes 1 where electrons are turned back. One minus it is the specularity that gives a thick film the same resistivity under Fuchs' boundary condition on this crystal's own Fermi surface. That isn't the one that the free-electron formula would fit, nor the share that keeps its wavevector. The added resistivity times the thickness is for one such face on a film that is much thicker than the mean free path, and doesn't depend on that path. Both are means over the current's directions in the face, unless one is named. A point defect's cross-section is the rise in drift_lost over the flat bare face's, times the area for each defect. The atoms are frozen. Left out are roughness on scales beyond the cell, any conduction by surface states or by a covering layer itself, collisions while an electron lingers at the face, and a thin film's own quantised bands. This method missed its lab check. The main method differed from 14 measured rises in resistivity of thin single-crystal films, of 6 elemental metals, by a factor of 1.8 on average (all too low), with a guessed roughness or cover and the other face diffuse. In the one magnet it was over fourfold too low. It differed from 12 measured effects of covering or roughening a face by a factor of 2.0 on average, and on differences between one metal's covers did hardly better than predicting none. Nearly all of those measurements are from one laboratory. No compound has a firm check. Earlier calculations of scattering at faces missed too. For adsorbates in eight small cells, a cutoff of 570 eV, a thicker slab and a denser self-consistent mesh each moved drift_lost by at most 1.5%, four times the summed k-points by at most 3% (but one bare face's by 7%), and a deeper and finer relaxation by at most 6%. Cells 1.5 times as wide moved it by at most 3% for four rough faces and by +13% for an oxidised one, and raised four lone adsorbates' cross-sections by 0 to 23%. A smearing of 0.2 eV can itself change a face's reflections. Quantum wave packets, in tight-binding models fitted to DFT, were run on wide unrelaxed films 4 to 10 nm thick, with a lifetime of 15 fs. Their rise over the bulk's resistivity was the following multiple of this model's for the same finite film: 1.07 to 1.4 for rough Cu(111) and Cu(100), 1.4 to 1.6 for rough Rh(111), 1.6 to 2.4 for rough Mo(100), 0.8 to 0.9 for flat Cu(111), 1.2 to 1.3 for flat Rh(111), and 1.6 to 1.9 for flat Mo(100). On flat Cu(100) they gave a rise of 2 to 4%, where this model gives under 0.5%."], "members": [{"member": "Ir(111)", "note": "It has one in each 102 Å².", "r²SCAN": 25.7, "PBEsol": 23.1, "LAK": 27.9, "PBEsol+SOC": 25.9}, {"member": "Ir(100)", "note": "It has one in each 118 Å².", "r²SCAN": 31.4, "PBEsol": 32.7, "LAK": 30.6, "PBEsol+SOC": 33.6}], "agreement": {"margin": 1.5, "all methods": {"on_each_member's_sign": {"agree": 2, "disagree": 0}, "on_each_pair's_order": {"agree": 1, "disagree": 0}}, "PBEsol against r²SCAN": {"on_each_member's_sign": {"agree": 2, "disagree": 0}, "on_each_pair's_order": {"agree": 1, "disagree": 0}, "mean_difference": -0.65, "mean_absolute_difference_as_percent_of_the_mean_size": 6.8, "mean_absolute_difference_in_changes_between_members_as_percent_of_their_mean_size": 68.4}, "LAK against r²SCAN": {"on_each_member's_sign": {"agree": 2, "disagree": 0}, "on_each_pair's_order": {"agree": 1, "disagree": 0}, "mean_difference": 0.7, "mean_absolute_difference_as_percent_of_the_mean_size": 5.3, "mean_absolute_difference_in_changes_between_members_as_percent_of_their_mean_size": 52.6}, "PBEsol+SOC against r²SCAN": {"on_each_member's_sign": {"agree": 2, "disagree": 0}, "on_each_pair's_order": {"agree": 1, "disagree": 0}, "mean_difference": 1.2, "mean_absolute_difference_as_percent_of_the_mean_size": 4.2, "mean_absolute_difference_in_changes_between_members_as_percent_of_their_mean_size": 35.1}}}, {"quantity": "the rise in resistivity times thickness for one defect on each nm², in µΩ cm nm", "methods_and_checks": ["Plane-wave PAW DFT in the DFT code gave the probabilities with which the face reflects each Bloch state at the Fermi level of a half-infinite crystal into each other one. Boltzmann's equation then gave what that costs a current along the face, with the crystal's own band velocities and one mean free path for all states. Nothing is fitted. Structures were relaxed in r²SCAN (with rVV10 under a sheet), in cells about 1 nm wide, but for steps and ordered layers. A learned potential first relaxed any defects and roughness, and annealed or melted any cover that was laid at random, which may have ordered. All methods share those structures. Faces and their endings were chosen by their geometry, and not by their energies. drift_lost is 0 for a face that keeps every electron's velocity along it, and 1 for a diffuse one, and it passes 1 where electrons are turned back. One minus it is the specularity that gives a thick film the same resistivity under Fuchs' boundary condition on this crystal's own Fermi surface. That isn't the one that the free-electron formula would fit, nor the share that keeps its wavevector. The added resistivity times the thickness is for one such face on a film that is much thicker than the mean free path, and doesn't depend on that path. Both are means over the current's directions in the face, unless one is named. A point defect's cross-section is the rise in drift_lost over the flat bare face's, times the area for each defect. The atoms are frozen. Left out are roughness on scales beyond the cell, any conduction by surface states or by a covering layer itself, collisions while an electron lingers at the face, and a thin film's own quantised bands. This method missed its lab check. The main method differed from 14 measured rises in resistivity of thin single-crystal films, of 6 elemental metals, by a factor of 1.8 on average (all too low), with a guessed roughness or cover and the other face diffuse. In the one magnet it was over fourfold too low. It differed from 12 measured effects of covering or roughening a face by a factor of 2.0 on average, and on differences between one metal's covers did hardly better than predicting none. Nearly all of those measurements are from one laboratory. No compound has a firm check. Earlier calculations of scattering at faces missed too. For adsorbates in eight small cells, a cutoff of 570 eV, a thicker slab and a denser self-consistent mesh each moved drift_lost by at most 1.5%, four times the summed k-points by at most 3% (but one bare face's by 7%), and a deeper and finer relaxation by at most 6%. Cells 1.5 times as wide moved it by at most 3% for four rough faces and by +13% for an oxidised one, and raised four lone adsorbates' cross-sections by 0 to 23%. A smearing of 0.2 eV can itself change a face's reflections. Quantum wave packets, in tight-binding models fitted to DFT, were run on wide unrelaxed films 4 to 10 nm thick, with a lifetime of 15 fs. Their rise over the bulk's resistivity was the following multiple of this model's for the same finite film: 1.07 to 1.4 for rough Cu(111) and Cu(100), 1.4 to 1.6 for rough Rh(111), 1.6 to 2.4 for rough Mo(100), 0.8 to 0.9 for flat Cu(111), 1.2 to 1.3 for flat Rh(111), and 1.6 to 1.9 for flat Mo(100). On flat Cu(100) they gave a rise of 2 to 4%, where this model gives under 0.5%."], "members": [{"member": "Ir(111)", "note": "It has one in each 102 Å².", "r²SCAN": 1.51, "PBEsol": 1.36, "LAK": 1.65, "PBEsol+SOC": 1.61}, {"member": "Ir(100)", "note": "It has one in each 118 Å².", "r²SCAN": 2.33, "PBEsol": 2.4, "LAK": 2.3, "PBEsol+SOC": 2.58}], "agreement": {"margin": 0.2, "all methods": {"on_each_member's_sign": {"agree": 2, "disagree": 0}, "on_each_pair's_order": {"agree": 1, "disagree": 0}}, "PBEsol against r²SCAN": {"on_each_member's_sign": {"agree": 2, "disagree": 0}, "on_each_pair's_order": {"agree": 1, "disagree": 0}, "mean_difference": -0.04, "mean_absolute_difference_as_percent_of_the_mean_size": 5.7, "mean_absolute_difference_in_changes_between_members_as_percent_of_their_mean_size": 26.8}, "LAK against r²SCAN": {"on_each_member's_sign": {"agree": 2, "disagree": 0}, "on_each_pair's_order": {"agree": 1, "disagree": 0}, "mean_difference": 0.055, "mean_absolute_difference_as_percent_of_the_mean_size": 4.4, "mean_absolute_difference_in_changes_between_members_as_percent_of_their_mean_size": 20.7}, "PBEsol+SOC against r²SCAN": {"on_each_member's_sign": {"agree": 2, "disagree": 0}, "on_each_pair's_order": {"agree": 1, "disagree": 0}, "mean_difference": 0.175, "mean_absolute_difference_as_percent_of_the_mean_size": 9.1, "mean_absolute_difference_in_changes_between_members_as_percent_of_their_mean_size": 18.3}}}]}